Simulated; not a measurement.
{"formula": "PbCrO4", "space_group": "Pnma", "property": "electric field gradients and quadrupole couplings", "method": {"name": "r²SCAN", "program": "dft", "known_error": "In our tests on 74 crystals, 83 quadrupole couplings of various elements lay typically 10% from the measured ones, and within 25% four times in five, though small ones can be far off."}, "notes": ["The gradients are for atoms at rest. Vzz is the tensor's principal value of largest size. A coupling is the size of eQVzz/h, for the isotope's tabulated quadrupole moment Q (Stone, IAEA, INDC(NDS)-0833, 2021). A site's number counts its element's sites in the structure's order.", "Spin–orbit coupling is left out, which can move the gradients at and beside Pb. In our tests it moved some heavy elements' by next to nothing, and Bi's in Bi₂Se₃ by over half.", "We haven't compared a gradient at Pb with measurement, so the known error doesn't cover it.", "The remaining notes are on the crystal's structure and ground state.", "A real form can lie above another if it is made at high pressure or temperature. DFT can also misrank two forms, as r²SCAN puts rutile above anatase, and hcp Co above bcc.", "The gap in r²SCAN is typically 20 to 30% too narrow, by our tests."], "values": {"sites": {"Pb": {"Vzz_1e21_V_per_m2": 17.8, "asymmetry": 0.5}, "Cr": {"Vzz_1e21_V_per_m2": -1.38, "asymmetry": 0.6, "isotope": "53Cr", "quadrupole_coupling_size_MHz": 5.0, "highest_NQR_line_MHz": 2.64}, "O1": {"Vzz_1e21_V_per_m2": 2.86, "asymmetry": 0.13, "Vzz_axis": "towards a neighbouring Cr", "isotope": "17O", "quadrupole_coupling_size_MHz": 1.77, "highest_NQR_line_MHz": 0.529}, "O2": {"Vzz_1e21_V_per_m2": 3.6, "asymmetry": 0.18, "Vzz_axis": "towards a neighbouring Cr", "isotope": "17O", "quadrupole_coupling_size_MHz": 2.23, "highest_NQR_line_MHz": 0.664}, "O3": {"Vzz_1e21_V_per_m2": 2.91, "asymmetry": 0.59, "Vzz_axis": "towards a neighbouring Cr", "isotope": "17O", "quadrupole_coupling_size_MHz": 1.8, "highest_NQR_line_MHz": 0.51}}}, "structure": {"cell": {"a": 8.337, "b": 5.706, "c": 7.412}, "sites": [["Pb", "4c", 0.2049, 0.25, 0.1951], ["Cr", "4c", 0.056, 0.25, 0.6766], ["O", "4c", 0.2003, 0.25, 0.5272], ["O", "4c", 0.3815, 0.25, 0.9207], ["O", "8d", 0.0721, 0.0089, 0.7997]], "relaxed_in": "r²SCAN", "starting_structure": "a calculated one from the Materials Project"}, "ground_state": {"method": "r²SCAN", "program": "dft", "energy_above_hull_meV_per_atom": 21, "magnetic_order": "none"}, "notes_on_the_results": {"notes": ["By Löwdin's projections, O1's p orbital along the axis of Vzz holds 1.50 electrons, and the two across it 1.62 each on average; O2's p orbital along the axis of Vzz holds 1.49 electrons, and the two across it 1.62 each on average; O3's p orbital along the axis of Vzz holds 1.51 electrons, and the two across it 1.62 each on average. These counts move charge from anions to cations, so they compare only between sites with like neighbours, and to about 0.03 electron. In our tests an imbalance of under 0.2 electron followed the gradient poorly.", "The remaining notes are on the crystal's structure and ground state.", "The crystal lies 21 meV per atom above another structure of this formula, a measured one (COD 9015975) in space group P2_1/c."]}, "run_times": {"this_property": ["r²SCAN single point with electric field gradients (24 atoms, 120 k-points): 10 s on 16 vCPUs (AMD EPYC).", "r²SCAN single point (24 atoms, 120 k-points): 14 s on 16 vCPUs (AMD EPYC).", "Together these used 6.4 vCPU-minutes."]}}